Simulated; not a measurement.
{"formula": "Sr2ScPd3Sb4", "space_group": "P-4m2", "property": "optical response and colour of a metal", "method": {"name": "r²SCAN", "program": "dft", "known_error": "In our tests on 21 metals, its reflectance near 633 nm missed the measured one by 4 percentage points in the median, but by 19 to 28 in copper, TiN and AuAl₂, and in an earlier test by 38 in VN."}, "notes": ["The spectrum is that of independent particles, without local fields or spin–orbit coupling. The free electrons' damping isn't calculated, but taken as 0.1 eV. The transitions between bands are smeared by 0.1 eV, and their lifetimes, which would smooth peaks and dips, are left out.", "A reflectance is a flat surface's at normal incidence, and the colour is that of its mirror reflection in daylight. They and ε are means over polarisations. The film is free-standing and has that mean ε, and the sunlight is AM1.5G. The sphere is far smaller than the wavelength, and a value for a range is a mean over photon energy. The dip is the lowest clear local minimum from 390 to 750 nm, and its place is only rough.", "The lowest plasmon is taken as the first energy at which ε₁ rises through zero with an ε₂ under 2, or under 5 if that zero is sharp. The strongest peak of energy loss can lie far higher. Over 8 eV ε₁ often grazes zero, so the plasmon can be many eV wide, and another zero could have counted. Its energy hasn't been tested against measurement."], "structure": {"cell": {"a": 4.573, "c": 11.722}, "sites": [["Sr", "2g", 0, 0.5, 0.259], ["Sc", "1a", 0, 0, 0], ["Pd", "1b", 0.5, 0.5, 0], ["Pd", "2g", 0, 0.5, 0.6254], ["Sb", "1c", 0.5, 0.5, 0.5], ["Sb", "1d", 0, 0, 0.5], ["Sb", "2g", 0, 0.5, 0.8568]], "relaxed_in": "r²SCAN", "starting_structure": "a calculated one from the Alexandria database"}, "values": {"unscreened_plasma_energy_of_free_electrons_eV": 3.38, "least_unscreened_plasma_energy_over_polarisations_eV": 1.25, "polarisation_of_plasmon_and_onset": "across c", "lowest_plasmon_eV": 13.32, "interband_onset_eV": null, "reflectance_percent": {"450 nm": 40, "550 nm": 39, "633 nm": 34, "650 nm": 33}, "permittivity_at_633_nm": {"ε1": 6.6, "ε2": 8.8}, "dip_in_reflectance": {"wavelength_nm": 650, "reflectance_percent": 33}, "interband_ε2": {"0.5 eV": 22, "0.75 eV": 12, "1 eV": 12, "1.25 eV": 11, "1.5 eV": 8.8, "2 eV": 8.9, "3 eV": 11, "5 eV": 7.1}, "colour_CIELAB": {"L*": 68, "a*": -4, "b*": -2, "C*": 4}, "sunlight_absorbed_by_an_opaque_piece_percent": 55, "daylight_through_a_10_nm_film_percent": 37, "width_of_hyperbolic_range_eV": 0.18, "absorption_of_a_small_sphere_in_water_um2_per_um3": {"400 to 700 nm": 15, "700 to 1350 nm": 10}, "mean_interband_ε2_from_800_to_2500_nm": 12}, "ground_state": {"method": "r²SCAN", "program": "dft", "energy_above_hull_meV_per_atom": 71, "magnetic_order": "none"}, "notes_on_the_results": {"notes": ["The free electrons' plasma energy is 3.38 eV (4.0 across c and 1.2 along c). The plasmon is given for light polarised across c, where the crystal conducts best. That polarisation's ε₁ first rises through zero at 1.56 eV, but with an ε₂ of 8.2 that is too damped to count as a plasmon. The lowest zero that is sharp, or has little loss, is the plasmon at 13.32 eV.", "Up to 8 eV, the mean ε₂ of the transitions between bands has a local peak of 12 at 2.4 eV. For light polarised across c, the ε₂ of the transitions between bands is already over 1 at 0.3 eV, the lowest energy that is looked at, so no onset is given. A clear window, in which it stays under 1 just above the plasmon, is looked for only where the plasmon lies under 5 eV.", "At 633 nm, depending on the polarisation, it reflects 31% across c and 38% along c, a contrast of 7 points.", "Between 0.5 and 5 eV, a small sphere of it in water absorbs with its most prominent peak at 1.45 eV, where its cross-section for each volume is 14 μm² per μm³ and ε is −1.5 + 8.4i for the polarisation that absorbs most. By 5 eV that cross-section has risen further, to 66. The sphere's plasmon needs ε₁ near −3.5 and a small ε₂.", "From 0.77 eV to 0.95 eV the crystal is hyperbolic: ε₁ is negative for one polarisation and positive for another, and in both larger in size than ε₂. The loss matters least at 0.87 eV, where ε is −18 + 14i across c and 13 + 10i along c. Its lower end is set by the positive ε₁, and just beyond it ε is 10 + 10i along c. Its upper end is set by the negative ε₁, and just beyond it ε is −13 + 14i across c."]}, "run_times": {"this_property": ["r²SCAN single point with independent-particle optics (10 atoms, 256 k-points, 128-point k-mesh for the optics, 172 bands, k·p interpolation between the k-points): 3.8 min on 4 vCPUs (Intel Xeon)."]}}